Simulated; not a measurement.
{"formula": "NaScPo2", "space_group": "R-3m", "property": "refractive index and optical absorption", "method": {"name": "r²SCAN+rVV10 by independent particles, moved to HSE06's gap, without excitons, local fields, phonons or spin–orbit coupling", "program": "dft", "known_error": "In our test on PbTe, whose gap spin–orbit coupling nearly closes, this method falsely made it a solar cell of 28% efficiency."}, "notes": ["If p, d or f levels of Po form a band edge, spin–orbit coupling mixes them, which can shrink the spread between polarisations.", "The onsets share the error of HSE06's gap. We have no test against measurement on compounds of Po or At, and in our tests on 56 of Tl, Pb or Bi, HSE06 without spin–orbit coupling missed the measured gap by 0.5 eV on average, and was usually too wide.", "The remaining notes are on the crystal's structure and ground state.", "Nearly all the compounds of Po from which the hull is built are copies of like elements' compounds, so a missing competing phase is likelier than usual.", "Without spin–orbit coupling, the gap in r²SCAN+rVV10 of a compound of Pb, Bi or Po can be far wider than the real one, as it is in PbTe and Bi₂Te₃.", "With spin–orbit coupling a gap in r²SCAN+rVV10 is usually too narrow, so it needn't be nearer the real one than the gap without."], "caution": "Some of these results are doubtful; see the notes after them.", "structure": {"cell": {"a": 4.321, "c": 22.802}, "sites": [["Na", "3a", 0, 0, 0], ["Sc", "3b", 0, 0, 0.5], ["Po", "6c", 0, 0, 0.2416]], "relaxed_in": "r²SCAN+rVV10", "starting_structure": "a guess, made by putting other elements into another crystal's structure, with its cell estimated from like compounds, by learned potentials and a fit to DFT's volumes"}, "values": {"refractive_index_at_long_wavelengths": 2.98, "electronic_permittivity": 8.91, "refractive_index_at_589_nm": 3.75, "refractive_index_at_589_nm_by_polarisation": {"across c": 4.03, "along c": 3.18}, "birefringence_at_long_wavelengths": 0.348, "birefringence_at_589_nm": 0.843, "abbe_number": null, "onset_of_direct_absorption_at_1_per_μm_eV": 1.82, "onset_above_band_gap_eV": 0.67, "onset_of_direct_absorption_at_10_per_μm_eV": 1.97, "direct_absorption_at_589_nm_per_μm": 15, "efficiency_of_an_ideal_solar_cell_0.5_μm_thick_by_direct_absorption_percent": 14.6}, "ground_state": {"method": "r²SCAN+rVV10", "program": "dft", "energy_above_hull_meV_per_atom": 0, "magnetic_order": "none"}, "notes_on_the_results": {"notes": ["Spin–orbit coupling takes much of HSE06's gap, so this spectrum, which lacks it, may be far from the real one.", "Every transition is moved up by 0.57 eV, which makes the least direct gap 1.82 eV, as in HSE06. The band gap in HSE06 is 1.15 eV, and without phonons nothing is absorbed between the two.", "The transition across r²SCAN+rVV10's least direct gap, at Γ, is allowed: its Kane energy 2|p|²/m is 1.83 eV, as a mean over polarisations (2.7 across c and 0.03 along c). Several states lie at each end, and the Kane energy is summed over those at one end.", "Some polarisation reaches 1 per μm at 1.82 eV, and at 2.30 eV all of them do, a spread of 0.48 eV. By axis, it is first reached at 1.82 eV across c and 2.30 eV along c.", "Up to 9 eV, the mean ε₂, smoothed by 0.1 eV, has peaks of 10 at 2.9 eV, 12 at 3.9 eV, 8.9 at 6.7 eV and 5.2 at 7.9 eV.", "Light of 589 nm lies above the direct gap, so the index there is the real part of a complex one, which we haven't tested and which can change fast with the wavelength. The mean index doesn't rise from 656 nm to 486, where it is 3.88 and 3.55, so it has no Abbe number.", "The mean indices, the absorption, its onsets and the efficiency are from n and k averaged over the three principal polarisations, whose permittivities are the eigenvalues of the complex tensor. The electronic permittivity is the mean of those eigenvalues in the static limit, and so needn't be the mean index squared. At 589 nm the three polarisations have indices of 3.18, 4.03 and 4.03, and coefficients 4πk/λ of 0.18, 23 and 23 per μm. Where the polarisations differ much, a real film or powder can be far from their mean, depending on its grains' size and orientation.", "Sunlight (AM1.5G) offers 42.3 mA/cm² above the band gap of 1.15 eV, of which a film 500 nm thick on a mirror, with no reflection at its front, absorbs 18.9 by direct transitions. With only the radiative loss of a perfect absorber with that gap, a film's efficiency would be 14.6%. With so indirect a gap a real film also absorbs with a phonon's help, as silicon does, and could be far more efficient.", "Spin–orbit coupling, which is left out, narrows the least direct gap by 0.95 eV, and may move the onsets by as much. A solar cell's efficiency could be far from this one."]}, "run_times": {"this_property": ["HSE06 single point with band energies (4 atoms, 196 k-points, bands at 3 k-points): 18 s on 16 vCPUs (AMD EPYC).", "r²SCAN+rVV10 single point with independent-particle optics, 2 runs (4 atoms, 256 k-points): 29 s (1 k-point for the optics, 13 empty bands) and 11 min (28 empty bands, k·p interpolation between the k-points) on 4 vCPUs (Intel Xeon).", "Together these used 49 vCPU-minutes."]}}